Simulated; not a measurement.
{"property": "adsorption energy beyond DFT", "adsorbate": "H2S", "adsorbate_name": "hydrogen sulfide", "adsorbate_formula": "H2S", "surface": "a free monolayer of WS₂", "series": ["Adsorption of the hydrides of Si, P, S and Cl on a free monolayer of WS₂, changing the element", "Adsorption of H2S on layered materials, changing the material"], "definition": "The energy of the slab with one adsorbate, less those of the relaxed clean slab and the free adsorbate, so that a negative one means binding. It has no zero-point, thermal or spin–orbit term.", "slab": "The sheet has the bulk crystal's lattice, and one atom is held so that it can't drift. Its cell has 32 S and 16 W, and one adsorbate on one side, which is 0.72 per nm².", "structures": "A value beyond DFT is from single points on r²SCAN+rVV10's lattice and structures, and not at its own minimum. The structure with the adsorbate is the lowest found in which it stays whole, from poses that learned potentials proposed. No atom of it is within bonding distance of the surface, and it has no ordinary hydrogen bond.", "methods": {"RPA": "Exact exchange and the RPA's correlation on PBEsol's orbitals, with PAW, cutoffs of 570 eV for the orbitals and 200 eV for the response, and the DFT code's own corrections for that cutoff and for the mesh. It takes the whole slab, without spin, in a cell 18 Å high, with the k-point (0.5, 0.5), and the free adsorbate in a box. rSE adds renormalised single excitations.", "the functionals": "Plane-wave PAW DFT, with a dipole correction and Gaussian smearing of 0.01 eV, extrapolated to none. r²SCAN+rVV10 relaxed the slabs at a cutoff of 570 eV with a shifted 2×2 mesh. rev-vdW-DF2, RPBE-D3, HSE06-D3 and ωB97M-V are self-consistent single points on those structures, at 510 eV (570 for ωB97M-V). D3 is the dftd3 library's, with zero damping for RPBE and Becke–Johnson damping for HSE06. The free adsorbate is in a box, at Γ. The DFT code's cutoffs are the middle of a smooth edge, and its single points have its search for lower electronic states. The slab's runs have no spin, and that with the adsorbate was tested for a magnetic state."}, "known_errors": {"beyond DFT": "This sort of face and adsorbate is unchecked against measurements. In 76 adsorptions on covalent faces, mostly weak ones (with a median of 0.4 eV), correcting a cluster to CCSD(T) moved RPA+rSE by 0.03 eV (6%) on average, and the RPA alone lay 0.09 eV (17%) from the result. In tests of convergence alone, a finer mesh or a higher response cutoff moved the RPA by 0.01 eV (1%) on average.", "the functionals": "Against 9 measured energies of hydrocarbons, N₂ and CO on graphite or graphene, r²SCAN+rVV10 passed our check. It missed them by 0.01 eV on average (3% of their mean), and changes between like cases by 0.02 eV (7%). The other methods' errors in the energies were 6% in rev-vdW-DF2 and 6% in RPBE-D3. None of those adsorbates had S, so this case counts as unchecked. In 76 adsorptions of molecules on silicon and, less often, its oxide and nitride, mostly weak ones, the mean differences from our values corrected to CCSD(T) were 8% (0.05 eV) for r²SCAN+rVV10, 10% for rev-vdW-DF2, 12% for ωB97M-V, 15% for RPBE-D3 and 17% for HSE06-D3. In 70 random cases, two searches that were at least as thorough as this one differed by over 0.05 eV in five (by up to 1.2 eV, or about 50%), and in a sixth only one of them found a minimum with the molecule whole. So a lower structure is missed in a few per cent or more. In 25 cases, 1.3 to 2 times the area moved the energy by 0.02 eV on average (1%), and 0.19 at most. In 27 cases on nine crystalline faces, a slab half as thick again moved it by 0.01 eV on average (1%) and 0.08 at most, but on rutile TiO₂(110) the thickness moved it by up to 0.3 eV (12%)."}, "adsorption_energy_eV": {"RPA+rSE": -0.16, "RPA": -0.12, "r²SCAN+rVV10": -0.16, "rev-vdW-DF2": -0.17, "RPBE-D3": -0.19, "HSE06-D3": -0.26, "ωB97M-V": -0.19}, "agreement": "All the methods agree on the sign.", "parts_of_RPA+rSE_eV": {"without_correlation": 0.18, "RPA_correlation": -0.3, "single_excitations": -0.04}, "structure": {"about": "In Å, from the slab's nearest atom, with z along the outward normal.", "cell_ang": [[12.682, 0.0, 0.0], [-6.341, 10.983, 0.0], [0.0, 0.0, 20.0]], "adsorbate": ["S 2.04 1.72 3.29", "H 1.19 0.94 2.61", "H 2.12 0.84 4.30"], "nearest_atoms_of_the_slab": ["S 0.00 0.00 0.00", "S 1.58 2.75 0.00", "S 3.17 0.00 0.00", "W 1.59 0.92 -1.56", "S -1.58 2.75 0.00", "S 4.75 2.75 0.00", "S 1.59 -2.75 0.00", "W -1.59 0.92 -1.56", "W 0.00 3.66 -1.57", "S 3.17 5.49 0.00"]}, "run_times": ["the RPA on PBEsol's orbitals, in the DFT code, 3 runs (3 to 51 atoms): 19 to 39 s each on one H200."]}